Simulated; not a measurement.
{"formula": "Ba8AgAu5", "space_group": "I-4", "property": "Mössbauer parameters", "of": {"nucleus": "197Au"}, "method": {"name": "r²SCAN", "program": "dft", "known_error": "Those of linear gold(I) were 11 to 38% too small, and those of square-planar gold(III) up to 1.9 mm/s off, most of all where the measured one is near zero."}, "notes": ["Spin–orbit coupling is left out, which can move the gradients at and beside Au. In our tests it moved some heavy elements' by next to nothing, and Bi's in Bi₂Se₃ by over half.", "The line was fitted to shifts from −1.47 to +2.45 mm/s, so one outside that range may be further off."], "values": {"sites": {"Au1": {"isomer_shift_mm_per_s": null, "quadrupole_splitting_mm_per_s": -2.12, "Vzz_1e21_V_per_m2": -20.0, "asymmetry": 0, "Vzz_axis": "along c"}, "Au2": {"isomer_shift_mm_per_s": null, "quadrupole_splitting_mm_per_s": -2.06, "Vzz_1e21_V_per_m2": -19.4, "asymmetry": 0.08, "Vzz_axis": "at right angles to c"}}}, "structure": {"cell": {"a": 10.146, "c": 10.121}, "sites": [["Ba", "8g", 0.0626, 0.1891, 0.3142], ["Ba", "8g", 0.0635, 0.3163, 0.9366], ["Ag", "2a", 0, 0, 0], ["Au", "2c", 0, 0.5, 0.25], ["Au", "8g", 0.1264, 0.2506, 0.6257]], "relaxed_in": "r²SCAN", "starting_structure": "a calculated one from the Alexandria database"}, "ground_state": {"method": "r²SCAN", "program": "dft", "energy_above_hull_meV_per_atom": 11, "magnetic_order": "none"}, "notes_on_the_results": {"notes": ["The parameters are for atoms at rest. Velocities are for the γ ray of 77.3 keV. The splitting has the sign of eQVzz, for the ground level's tabulated quadrupole moment Q of +547 mb (Stone, IAEA, INDC(NDS)-0833, 2021). A site's number counts its element's sites in the structure's order.", "At Au1 the isomer shift comes out as +7.69 mm/s.", "At Au2 the isomer shift comes out as +7.67 mm/s.", "By Löwdin's projections in the DFT code, Au1's d orbitals hold 9.71 electrons, and dxy + dx²−y² − (dxz + dyz)/2 − dz² is −0.02, with z along the axis of Vzz; Au2's d orbitals hold 9.71 electrons, and dxy + dx²−y² − (dxz + dyz)/2 − dz² is −0.02, with z along the axis of Vzz. These counts move charge from anions to cations, so they compare only between sites with like neighbours, and to about 0.03 electron. A positive imbalance makes Vzz more positive, but uneven p orbitals, which aren't counted, often outweigh it.", "The isomer shift is against a source in Pt, from the density at the nucleus by a straight line that is fitted to the measured shifts of 12 sites. It misses those by nearly a fifth of their range, so the shift isn't given as a value."]}, "run_times": {"this_property": ["r²SCAN single point with electric field gradients (14 atoms, 500 k-points): 5.7 min on 4 vCPUs (Intel Xeon).", "r²SCAN single point with electric field gradients on a coarser k-mesh as a check (14 atoms, 192 k-points): 2.9 min on 4 vCPUs (Intel Xeon).", "r²SCAN single point (14 atoms, 192 k-points): 38 s on 16 vCPUs (AMD EPYC).", "Together these used 45 vCPU-minutes."]}}